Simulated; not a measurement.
{"formula": "Cu2ScO4", "space_group": "C2/c", "property": "magnetic ground state among collinear orders", "method": {"name": "r²SCAN", "program": "dft", "known_error": "On insulators without a U in our tests, it told rightly whether a magnet has a net moment or is an antiferromagnet in 124 of 135, missed measured ordered moments by 0.4 μB on average, and gave an order to 9 of 22 that really have none. Its competing phases and elements may have used one too. Put on one zero, their energies agreed within 0.13 meV per atom in nine of ten, but about one magnetic run in fifty ended in another state."}, "notes": ["The moments are spins alone, and a site's is that within a sphere whose radius is about 0.4 of its atom's shortest bond.", "A label such as Cu1 counts that element's sites, in the structure's order."], "caution": "Some of these results are doubtful; see the notes after them.", "values": {"magnetic_order": "antiferromagnetic", "kind_of_order_is_decided_in_this_method": true, "net_moment_μB_per_formula_unit": 0.0, "site_moments_μB": {"Cu1": [0.57, -0.57], "O1": [0.07, -0.07], "O2": [0.06, -0.06]}, "list_of_orders": [{"order": "the ground state's order (spins opposed in all of the Cu1–Cu1 pairs at 2.70 Å, none at 5.42 Å and none at 5.48 Å)", "energy_meV_per_magnetic_atom": -7.5}, {"order": "spins opposed in all of the Cu1–Cu1 pairs at 2.70 Å, all at 5.42 Å and none at 5.48 Å", "energy_meV_per_magnetic_atom": -6.6}, {"order": "spins opposed in half of the Cu1–Cu1 pairs at 2.70 Å, none at 5.42 Å and none at 5.48 Å", "energy_meV_per_magnetic_atom": -4.7}, {"order": "spins opposed in half of the Cu1–Cu1 pairs at 2.70 Å, half at 5.42 Å and all at 5.48 Å", "energy_meV_per_magnetic_atom": -3.3}, {"order": "parallel spins", "energy_meV_per_magnetic_atom": 0}]}, "structure": {"cell": {"a": 7.529, "b": 9.366, "c": 5.391, "beta": 133.38}, "sites": [["Cu", "4a", 0, 0, 0], ["Cu", "4c", 0.25, 0.25, 0], ["Sc", "4e", 0, 0.3735, 0.25], ["O", "8f", 0.1613, 0.1799, 0.2172], ["O", "8f", 0.1965, 0.4262, 0.0949]], "relaxed_in": "r²SCAN", "starting_structure": "a calculated one from the Materials Project"}, "ground_state": {"method": "r²SCAN", "program": "dft", "energy_above_hull_meV_per_atom": 4}, "notes_on_the_results": {"notes": ["By their coarse meshes of k-points, the list's energies can be several meV off.", "Spins are opposed in all of the Cu1–Cu1 pairs at 2.70 Å. The spins form alternating (1 0 −1) layers, 2.7 Å apart.", "This is the lowest state found from 15 collinear starts. The list's distances and energies, per magnetic atom, are from rougher runs with fewer k-points, on the structure relaxed from parallel spins. With the two compared states relaxed and with the full k-points, this state lies 7.5 meV per magnetic atom below parallel spins. The list leaves out further states, from −3.1 up. In the list, the state at 0 is a metal. The atoms that count as magnetic here are half of the Cu.", "Without a U, the gap in r²SCAN of a compound with moments on an open d shell can be several times too narrow."]}}